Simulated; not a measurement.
{"formula": "Li2MoO3(TeO3)", "space_group": "P2_1/c", "property": "relaxed structure and ground state", "method": {"name": "LDA", "program": "dft", "in_general": "The crystal is relaxed with density functional theory in a plane-wave PAW code, using LDA, the local density approximation, with spin. DFT starts from a learned potential's guess (PET-MAD or PET-OMat) where that lies near the starting structure, and from the starting structure too where the guess goes far. A few collinear magnetic orders are tried wherever a moment survives, and the relaxation keeps the starting symmetry unless such an order lowers it. All this is at 0 K, for perfectly ordered crystals, without zero-point energy, spin–orbit coupling, a Hubbard U or long-range dispersion forces.", "caveats": ["Its PAW files were made for PBE, and in tests two programs' LDA formation energies typically differed by 0.01 eV per atom, and by 0.02 in oxides."]}, "structure": {"cell": {"a": 5.262, "b": 12.819, "c": 8.255, "beta": 125.21}, "sites": [["Li", "4e", 0.0371, 0.0682, 0.2316], ["Li", "4e", 0.264, 0.1507, 0.0207], ["Mo", "4e", 0.4738, 0.0906, 0.755], ["Te", "4e", 0.1899, 0.7049, 0.9398], ["O", "4e", 0.1363, 0.0559, 0.7448], ["O", "4e", 0.1863, 0.6923, 0.7021], ["O", "4e", 0.2284, 0.2481, 0.6936], ["O", "4e", 0.3044, 0.0235, 0.1556], ["O", "4e", 0.3316, 0.0948, 0.5046], ["O", "4e", 0.3335, 0.6533, 0.4629]], "relaxed_in": "LDA", "starting_structure": "a measured one from the Crystallography Open Database", "before_relaxation": {"space_group": "P2_1/c", "cell": {"a": 5.383, "b": 13.003, "c": 8.454, "beta": 124.62}, "sites": [["Li", "4e", 0.0323, 0.07, 0.2329], ["Li", "4e", 0.2581, 0.1476, 0.0164], ["Mo", "4e", 0.4702, 0.0897, 0.7528], ["Te", "4e", 0.1861, 0.7078, 0.9346], ["O", "4e", 0.1642, 0.0534, 0.7641], ["O", "4e", 0.1935, 0.6919, 0.7115], ["O", "4e", 0.2164, 0.2489, 0.6916], ["O", "4e", 0.3038, 0.0197, 0.1633], ["O", "4e", 0.3102, 0.0909, 0.5079], ["O", "4e", 0.3346, 0.6559, 0.4671]]}}, "values": {"volume_Å3_per_atom": 11.37, "density_g_per_cm3": 4.87, "formation_energy_eV_per_atom": -2.076, "band_gap_eV": 2.8, "least_direct_gap_eV": 2.92, "magnetic_order": "none"}, "measured": ["Measured at 293 K: a = 5.383 Å, b = 13.003 Å, c = 8.454 Å and β = 124.62° (Nguyen and Halasyamani, Inorganic Chemistry, 2012; COD 4330275). The relaxed volume is 6.6% smaller. In the measured cell, the relaxed fractional coordinates put every atom within 0.15 Å of its measured place."], "notes_on_the_results": {"notes": ["Relaxed Li₂MoO₃(TeO₃): space group P2_1/c, 40 atoms in the primitive cell, 11.37 Å³ per atom, 4.87 g/cm³", "Neighbours: Li1 has 5 O (4 at 1.89 to 1.99 and 1 at 2.65 Å) [1 more O at 2.86 Å]. Li2 has 5 O (4 at 1.92 to 2.06 and 1 at 2.31 Å). Mo has 6 O (3 at 1.75 to 1.78 and 3 at 2.07 to 2.29 Å) [MoO₆ octahedron, uneven bonds, angles 76 to 105°]. Te has 4 O (3 at 1.89 to 1.96 and 1 at 2.43 Å) [TeO₃ trigonal pyramid]. O1 has 1 Mo at 1.78 Å, 2 Li at 1.90 and 2.31 Å and 1 Te at 2.43 Å. O2 has 1 Te at 1.96 Å, 1 Li at 2.06 Å and 1 Mo at 2.07 Å. O3 has 1 Te at 1.89 Å, 2 Li at 2.02 and 2.65 Å and 1 Mo at 2.29 Å. O4 has 1 Mo at 1.75 Å and 2 Li at 1.92 and 1.93 Å. O5 has 1 Mo at 1.75 Å and 1 Li at 1.89 Å. O6 has 1 Te at 1.94 Å, 2 Li at 1.99 and 2.04 Å and 1 Mo at 2.09 Å. The shortest Li–Li distance is 2.82 Å and Li–Mo 3.07 Å.", "Formation energy: −2.076 eV per atom, from bcc Li (space group Im-3m), bcc Mo (space group Im-3m), trigonal Te (space group P3_121) and O₂ molecules.", "Magnetism: no moments survive from a start with parallel spins.", "Band gap (LDA): 2.80 eV, indirect, from Γ to the zone-boundary point k = (0, 0.5, 0.5). The least direct gap is 2.92 eV, at Γ. Here k is in the reciprocal axes of the conventional cell."]}, "run_times": {"this_calculation": ["The learned potential PET-MAD, first guess at the structure, which DFT may not use (40 atoms): 56 s on 4 vCPUs (AMD EPYC).", "LDA single point (40 atoms, 20 k-points, spin-polarised): 63 s on 4 vCPUs (Intel Xeon).", "LDA single point (40 atoms, 80 k-points): 23 s on 16 vCPUs (Intel Xeon).", "LDA relaxation (40 atoms, 20 k-points, 11 steps): 12 s on 16 vCPUs (AMD EPYC).", "LDA single point with band energies, 3 runs (40 atoms, 24 k-points): from 15 s (bands at 17 k-points) to 22 s (bands at 80 k-points) on 16 vCPUs (Intel Xeon), summing to 54 s.", "Together these used 32 vCPU-minutes."]}}